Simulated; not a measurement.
{"formula": "V4C2SbS", "space_group": "P-6m2", "property": "orbital make-up of the electronic states", "method": {"name": "r²SCAN, with Löwdin's projections of the states", "program": "our DFT code", "known_error": "In our tests on 61 crystals, our DFT code and VASP agreed within 0.05 eV on a centre and 1 point on a share nine times in ten, but another choice of orbitals often changes a share by 10 to 60% of itself, and typically moves a centre by 0.1 eV, or by 0.3 for an early metal's d and 0.7 for a metal's p."}, "notes": ["Our DFT code projects the states on free atoms' orbitals, made orthogonal by Löwdin's method, and our own script averages over energy, so counts and shares are approximate.", "A shell's centre is the mean energy of the middle 80% of its filled states, over all its element's atoms, and its marks are the means around their 10% and 90% points. Its count includes its share of the bonds, so a formally empty shell has one too.", "Energies are from the Fermi level, and states are counted down to −17 eV. A shell may have gaps between its marks, so its centre is a mean and needn't be a level. Weight in a distant band can pull a mark far out, and the centre too.", "Densities of states are of both spins, and are converged to about 5%, except beside narrow peaks and in dips. Those at the Fermi level are averaged over about 0.1 eV, so beside a steep edge they take in its tail.", "The rest of the states lies in shells that aren't named, such as most elements' outer s, or in no orbital, as between the atoms. Most metals' empty p shells aren't projected on, so their neighbours' counts and shares take in part of that weight.", "These states are calculated without spin–orbit coupling, which would split Sb 5p.", "The remaining notes are on the crystal's structure and ground state.", "r²SCAN can give a metal moments that are too large, or that the real one lacks, and can choose the wrong order."], "caution": "The crystal's structure or ground state is in some doubt; see the notes after the results.", "values": {"filled_shells": {"V 3d": {"electrons_per_atom": 3.9, "centre_eV": -2.9, "lower_mark_eV": -7.1, "upper_mark_eV": -0.5}, "C 2p": {"electrons_per_atom": 3.4, "centre_eV": -4.53, "lower_mark_eV": -6.3, "upper_mark_eV": -3.2}, "Sb 5s": {"electrons_per_atom": 1.6, "centre_eV": -10.23, "lower_mark_eV": -13.1, "upper_mark_eV": -4.9}, "Sb 5p": {"electrons_per_atom": 3.5, "centre_eV": -4.29, "lower_mark_eV": -8.7, "upper_mark_eV": -1.3}, "S 3p": {"electrons_per_atom": 4.6, "centre_eV": -5.67, "lower_mark_eV": -7.7, "upper_mark_eV": -3.1}}, "states_at_the_fermi_level_per_eV_per_atom": 0.61, "mean_states_per_eV_per_atom_in_ranges_from_the_fermi_level": {"−1.5 to 0 eV": 0.49, "−0.3 to 0 eV": 0.42, "0 to 0.3 eV": 0.76, "0 to 1.5 eV": 1.05}, "shares_at_the_fermi_level_percent": {"V 3d": 85, "Sb 5p": 7, "C 2p": 2, "S 3p": 2, "the rest": 3}, "states_at_the_fermi_level_per_eV_per_atom_of_its_element": {"V 3d": 1.03, "C 2p": 0.056, "Sb 5s": 0.021, "Sb 5p": 0.35, "S 3p": 0.091}}, "structure": {"cell": {"a": 3.148, "c": 11.583}, "sites": [["V", "2g", 0, 0, 0.3596], ["V", "2h", "1/3", "2/3", 0.1885], ["C", "2i", "2/3", "1/3", 0.2694], ["Sb", "1a", 0, 0, 0], ["S", "1d", "1/3", "2/3", 0.5]], "relaxed_in": "r²SCAN", "starting_structure": "a calculated one from the Open Quantum Materials Database"}, "ground_state": {"method": "r²SCAN", "program": "our DFT code", "energy_above_hull_meV_per_atom": 126, "magnetic_order": "antiferromagnetic", "kind_of_order_is_decided_in_this_method": false}, "notes_on_the_results": {"notes": ["Within 1.5 eV of the Fermi level the density of states, per eV and atom and averaged over about 0.1 eV, is highest (1.39) at +1.35 eV. Within 1.5 eV of the Fermi level it is lowest (0.31) at the lower end of that range.", "The remaining notes are on the crystal's structure and ground state.", "The magnetic order is undecided, since the lowest states are too close to rank with confidence."]}, "run_times": {"this_property": ["Our DFT code, r²SCAN single point with density of states (16 atoms, 507 k-points, 1,728-point k-mesh for the density of states, spin-polarised): 74 s on 16 vCPUs (AMD EPYC)."]}}